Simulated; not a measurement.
{"series": "Capture at the levels of Mn_Ti in rutile TiO₂", "what_changes": "the charge", "about": "These values are gathered from the members' own records, and the series may have further members that aren't given here. A pair of members is compared in the methods that have both. The methods disagree on it if two put it in opposite orders, each by more than any stated margin, and it's otherwise too close to tell if one is within that margin. Signs are counted likewise. A percentage is null where the mean size is within the margin. Agreement between methods doesn't show that they're right.", "quantities": [{"quantity": "the level above the valence band, in eV", "methods_and_checks": ["DFT, in supercells of 120 to 224 sites, with the screened hybrid HSE06, r²SCAN with 1/ε∞ of exact exchange (DD-r²SCAN), the middle-range hybrid HISS and plain r²SCAN. Each has its own band edges and its own curves, along the line between the two charges' minima. A small v is a vacancy. HSE06's levels passed their lab check, missing 55 measured ones, mostly in Si, Ge and GaN, by 0.13 eV on average (10% of the gap), while HISS's and r²SCAN's failed it. HSE06's differences within a host missed by 0.14 eV, nearly their own mean size, its only three in oxides were about 0.4 eV too shallow, and no gate oxide or silicon nitride was checked."], "members": [{"member": "(+1/0)", "note": "Its own record has further notes.", "DD-r²SCAN": 0.36, "HISS": 0.79}, {"member": "(0/-1)", "note": "Its own record has further notes.", "HSE06": 1.59, "DD-r²SCAN": 1.74, "HISS": 1.75, "r²SCAN": 1.4}, {"member": "(-1/-2)", "note": "Its own record has further notes.", "HSE06": 2.38, "DD-r²SCAN": 2.43, "HISS": 2.75, "r²SCAN": 1.91}]}, {"quantity": "the mean of the two charges' relaxation energies, in eV", "methods_and_checks": ["DFT, in supercells of 120 to 224 sites, with the screened hybrid HSE06, r²SCAN with 1/ε∞ of exact exchange (DD-r²SCAN), the middle-range hybrid HISS and plain r²SCAN. Each has its own band edges and its own curves, along the line between the two charges' minima. A small v is a vacancy. These missed their lab check: 20 in HSE06, mostly in GaN, were too large by 0.17 eV on average (53% of their mean), as an offset and not a factor, though changes within a host were good to 28%."], "members": [{"member": "(+1/0)", "note": "Its own record has further notes. HSE06's, DD-r²SCAN's and HISS's rest on an extended curve.", "HSE06": 1.1, "DD-r²SCAN": 1.07, "HISS": 1.37}, {"member": "(0/-1)", "note": "Its own record has further notes.", "HSE06": 1.12, "HISS": 1.26, "r²SCAN": 0.77}, {"member": "(-1/-2)", "note": "Its own record has further notes. DD-r²SCAN's and r²SCAN's rest on an extended curve.", "HSE06": 1.26, "DD-r²SCAN": 1.19, "HISS": 1.48, "r²SCAN": 0.89}]}, {"quantity": "the classical barrier to capturing an electron, in eV, where the level is in the gap and the curves give one under 2.5", "methods_and_checks": ["DFT, in supercells of 120 to 224 sites, with the screened hybrid HSE06, r²SCAN with 1/ε∞ of exact exchange (DD-r²SCAN), the middle-range hybrid HISS and plain r²SCAN. Each has its own band edges and its own curves, along the line between the two charges' minima. A small v is a vacancy. These missed their lab check: half of 16 in HSE06 were 0.12 to 2.3 eV where the measured activation energy is under 0.09, so a high one doesn't show that the real capture is slow."], "members": [{"member": "(+1/0)", "note": "Its own record has further notes."}, {"member": "(0/-1)", "note": "Its own record has further notes. DD-r²SCAN's, HISS's and r²SCAN's rest on an extended curve.", "r²SCAN": 0.01}, {"member": "(-1/-2)", "note": "Its own record has further notes. HSE06's, DD-r²SCAN's and r²SCAN's rest on an extended curve.", "HSE06": 0.01, "DD-r²SCAN": 0.0, "HISS": 0.0, "r²SCAN": 0.09}]}, {"quantity": "the classical barrier to capturing a hole, in eV, where the level is in the gap and the curves give one under 2.5", "methods_and_checks": ["DFT, in supercells of 120 to 224 sites, with the screened hybrid HSE06, r²SCAN with 1/ε∞ of exact exchange (DD-r²SCAN), the middle-range hybrid HISS and plain r²SCAN. Each has its own band edges and its own curves, along the line between the two charges' minima. A small v is a vacancy. These missed their lab check: half of 16 in HSE06 were 0.12 to 2.3 eV where the measured activation energy is under 0.09, so a high one doesn't show that the real capture is slow."], "members": [{"member": "(+1/0)", "note": "Its own record has further notes. HSE06's, DD-r²SCAN's and HISS's rest on an extended curve.", "HISS": 0.07}, {"member": "(0/-1)", "note": "Its own record has further notes.", "HSE06": 0.06, "HISS": 0.06}, {"member": "(-1/-2)", "note": "Its own record has further notes. HSE06's, DD-r²SCAN's, HISS's and r²SCAN's rest on an extended curve."}]}]}